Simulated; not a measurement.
{"material": "amorphous SiO₂/largely crystalline HfO₂ with an oxide layer of 75% Ta and 25% Sc", "family": "dipole layers between amorphous silica and largely crystalline hafnia", "design": {"dopant": "Sc", "codopant": "Ta", "share": 75}, "added_cations_1e14_per_cm2": {"Sc": 1.81, "Ta": 5.44}, "method": "Learned potentials made this structure. NEP89 quenched the two films, and PET-MAD relaxed them, and then, with every mass set to 25 u, melted the middle of the stack at 5000 K, held it at 3200 K for 4.5 ps, cooled it to 1400 K in 9 ps and then to 100 K, and relaxed it. r²SCAN at 500 eV (PAW, Γ point, dipole correction) then relaxed it for up to 12 steps, towards 0.12 eV/Å. Atoms tagged 0 stayed where the potentials put them, and those tagged 2 moved as one body. The undoped stacks' and crystalline oxides' values were calculated beforehand in the DFT code, with the same PAW files. A threshold shift is the vacuum step of a blank, which is the same stack with a layer of HfO₂, less this stack's.", "check_against_measurements": "This method missed its check: for six elements, differences between mean shifts were 0.32 V off, where 0.25 was allowed and predicting no change gives 0.44. That supports a large change's direction, and not its size. The other quantities are unchecked. Measured with Sc alone, in other stacks: −0.05 V for a whole film of its oxide, with fixed charge taken out (Adachi et al., ECS Transactions 11(4), 157, 2007).", "limits": "There is no silicon channel, gate metal or fixed charge, and the layer was put at the interface by hand. The potentials have no explicit long-range electrostatics. PET-MAD's energies favour large dipoles more than r²SCAN's do, so it probably exaggerates differences between layers. The slab's free faces can set its gap. The melt's height is fixed by an assumed volume for each oxide, which the added thickness mostly repeats.", "note": "This is one small glass. Its step scatters from glass to glass by 0.6 to 1.2 V, depending on the layer, so only the mean of many is a prediction. A state's shares are as the DFT code divides it among the atoms, and another division would give other shares.", "zero_of_the_shifts": "The blank only adds HfO₂ to HfO₂, which should shift nothing, yet its vacuum step lies 0.26 ± 0.05 V from that of the stack with no layer, for an unknown cause. So the zero of these shifts is unsure by about that much, and those from the blank were mostly more negative than the measured ones. This layer's mean shift is negative from the blank and positive from the stack with no layer, so the calculation doesn't show which way it moves a threshold.", "threshold_shift_of_all_cells_V": {"mean": -0.075, "standard_error": 0.071, "cells": 124, "mean_from_the_stack_with_no_layer": 0.193}, "r2SCAN": {"vacuum_step_hafnia_less_silica_eV": -0.209, "slab_gap_eV": 3.391, "highest_filled_state_shares": {"O": 0.96, "Si": 0.0, "Hf": 0.04, "Ta": 0.0, "Sc": 0.0}, "lowest_empty_state_shares": {"O": 0.35, "Si": 0.0, "Hf": 0.08, "Ta": 0.53, "Sc": 0.03}, "threshold_shift_V": -1.645, "largest_force_left_eV_per_angstrom": 0.093, "dopants": {"Sc": {"effective_coordination_number": 4.78, "oxygen_bond_angstrom": 2.055, "share_of_its_oxygens_on_Si": 0.0, "share_of_its_oxygens_on_Hf": 0.8}, "Ta": {"effective_coordination_number": 4.93, "oxygen_bond_angstrom": 1.947, "share_of_its_oxygens_on_Si": 0.07, "share_of_its_oxygens_on_Hf": 0.7}}, "Si_O_Si_bridges": 45, "oxygens_on_one_Si": 6, "O_O_bonds": 0}, "structure_from_the_learned_potentials": {"cell_angstrom": [10.5, 10.5, 30.0], "elements": "O O O O O O O O O O Si O O Si O Si O Si Si Si O O Si O Si Si O O O O O O O O O Si Si Si Si O O O O Si Si Si Si O O O O O O Si O Si Si Si O Si Si O O O Si O O O O O O O Hf O O Hf O O O Hf Hf O Hf O Hf Hf Hf Hf O Hf O O Hf O O O Hf Hf Hf O O O O O O O O O O O O Hf Hf O Hf Hf O O O Hf O O Hf O O O O O Hf O O O O O O Hf O O Hf O O O O Hf Ta O O Ta Sc O O Sc Ta O O O O O O Ta Ta O O Ta O O O O O O", "tags": "00000010100110011001011100111000000101111111001101010010101110101011111111121122221111221121212211222221111222121122121111112121212212212211222211111111111111111111111111", "positions_angstrom": [[5.554, 1.892, 6.433], [6.562, 4.452, 5.925], [10.26, 9.547, 7.871], [0.335, 1.472, 8.99], [4.855, 10.169, 7.798], [3.696, 0.195, 5.457], [9.636, 2.396, 14.02], [0.95, 10.071, 5.544], [10.414, 8.247, 12.671], [6.982, 8.707, 7.899], [5.445, 3.518, 6.728], [2.677, 8.324, 13.387], [6.134, 9.548, 10.062], [2.313, 3.588, 6.361], [0.058, 5.784, 8.136], [3.512, 7.434, 9.889], [4.17, 2.626, 16.612], [0.138, 5.9, 6.522], [1.889, 1.726, 8.593], [3.508, 9.326, 12.402], [4.656, 7.613, 8.703], [1.367, 4.765, 10.301], [7.286, 6.565, 13.158], [8.158, 4.073, 9.931], [2.177, 0.62, 5.917], [10.296, 10.442, 9.199], [5.748, 2.507, 14.106], [2.904, 0.332, 12.293], [7.337, 10.473, 11.964], [8.821, 9.131, 5.84], [3.919, 3.954, 6.27], [5.776, 3.847, 8.318], [0.394, 7.495, 6.172], [2.238, 0.575, 7.526], [6.264, 9.827, 5.657], [6.713, 9.577, 13.133], [7.304, 8.705, 6.285], [3.095, 1.77, 11.51], [0.891, 6.076, 9.481], [1.204, 5.441, 12.91], [8.688, 0.235, 9.604], [6.099, 5.531, 10.235], [3.543, 8.75, 10.867], [5.708, 2.989, 12.58], [7.601, 5.665, 6.368], [6.919, 4.729, 9.122], [7.68, 9.847, 10.495], [5.051, 9.429, 13.162], [7.612, 5.646, 7.99], [7.258, 3.141, 12.107], [9.173, 5.46, 5.921], [8.031, 1.951, 16.576], [2.057, 3.175, 7.909], [10.387, 9.056, 6.328], [0.389, 9.547, 10.414], [5.102, 0.3, 6.314], [5.151, 5.709, 11.511], [5.566, 8.991, 8.664], [10.43, 6.88, 10.474], [10.063, 8.297, 11.111], [8.429, 4.13, 11.543], [7.103, 7.134, 5.831], [5.84, 6.822, 12.457], [1.957, 2.213, 5.495], [1.043, 4.214, 11.812], [1.336, 4.87, 6.011], [3.752, 6.216, 10.927], [9.979, 3.746, 11.766], [2.081, 2.948, 12.059], [2.142, 7.073, 9.129], [2.806, 1.584, 9.919], [7.099, 10.231, 14.543], [6.019, 2.54, 16.017], [2.197, 0.148, 18.417], [10.318, 9.59, 19.873], [1.266, 7.254, 23.01], [2.914, 7.229, 18.806], [7.245, 5.847, 14.592], [8.266, 5.888, 24.486], [10.016, 4.589, 24.115], [4.769, 2.005, 23.013], [4.769, 5.885, 24.482], [8.775, 8.444, 19.124], [8.442, 6.917, 20.601], [3.192, 6.527, 16.923], [10.098, 6.094, 16.883], [6.514, 9.837, 24.112], [6.519, 4.592, 24.113], [3.09, 2.419, 18.936], [6.405, 3.018, 20.528], [6.515, 8.365, 22.72], [9.951, 5.007, 18.642], [1.265, 2.003, 23.015], [1.243, 1.537, 20.862], [1.265, 8.694, 24.535], [8.264, 0.636, 24.49], [8.526, 3.602, 18.036], [9.836, 1.012, 20.299], [10.014, 9.839, 24.113], [3.017, 3.114, 22.729], [10.016, 3.115, 22.727], [8.263, 8.694, 24.532], [4.77, 3.445, 24.54], [4.225, 8.409, 17.067], [8.201, 6.564, 17.35], [9.664, 2.089, 18.642], [4.975, 7.147, 20.812], [4.763, 0.635, 24.485], [10.016, 8.364, 22.723], [3.016, 8.366, 22.723], [3.306, 0.171, 15.791], [8.266, 7.253, 23.008], [3.131, 4.286, 19.575], [1.035, 7.248, 20.849], [4.765, 7.253, 23.009], [3.017, 4.589, 24.115], [3.251, 9.353, 20.284], [1.267, 5.884, 24.484], [5.575, 6.239, 18.267], [4.615, 8.399, 19.135], [10.486, 7.566, 18.273], [7.55, 4.566, 19.707], [1.078, 7.179, 13.839], [9.696, 7.596, 15.255], [8.267, 3.446, 24.54], [1.436, 4.458, 20.521], [10.014, 5.836, 22.528], [7.646, 8.186, 13.379], [8.266, 2.002, 23.015], [4.742, 1.933, 20.911], [1.266, 3.442, 24.543], [3.009, 0.587, 22.529], [9.659, 4.063, 16.352], [3.016, 5.838, 22.529], [10.012, 0.586, 22.53], [3.052, 0.851, 20.302], [4.766, 8.693, 24.536], [6.513, 0.587, 22.529], [10.44, 5.694, 20.479], [5.328, 10.359, 19.015], [1.263, 0.634, 24.487], [6.518, 5.837, 22.525], [6.519, 3.116, 22.726], [3.015, 9.84, 24.113], [6.47, 6.189, 16.358], [1.477, 6.6, 15.822], [2.717, 4.847, 17.785], [6.907, 0.416, 18.255], [4.946, 9.54, 15.624], [6.621, 8.101, 15.864], [6.727, 8.086, 19.287], [1.53, 8.59, 19.393], [2.736, 1.412, 17.034], [9.637, 10.491, 15.428], [8.482, 8.467, 10.779], [8.216, 5.638, 12.202], [6.82, 4.268, 16.766], [4.698, 2.062, 11.695], [4.699, 5.996, 15.739], [9.814, 2.01, 15.682], [6.465, 6.235, 20.018], [6.702, 2.269, 18.654], [1.188, 2.023, 16.214], [8.452, 9.054, 15.485], [8.194, 9.5, 17.36], [5.097, 4.588, 20.278], [8.249, 2.188, 20.962], [8.038, 10.37, 19.698], [5.885, 0.522, 16.586], [4.975, 4.432, 12.451]]}, "structure_after_r2SCAN": {"cell_angstrom": [10.5, 10.5, 30.0], "elements": "O O O O O O O O O O Si O O Si O Si O Si Si Si O O Si O Si Si O O O O O O O O O Si Si Si Si O O O O Si Si Si Si O O O O O O Si O Si Si Si O Si Si O O O Si O O O O O O O Hf O O Hf O O O Hf Hf O Hf O Hf Hf Hf Hf O Hf O O Hf O O O Hf Hf Hf O O O O O O O O O O O O Hf Hf O Hf Hf O O O Hf O O Hf O O O O O Hf O O O O O O Hf O O Hf O O O O Hf Ta O O Ta Sc O O Sc Ta O O O O O O Ta Ta O O Ta O O O O O O", "tags": "00000010100110011001011100111000000101111111001101010010101110101011111111121122221111221121212211222221111222121122121111112121212212212211222211111111111111111111111111", "positions_angstrom": [[5.554, 1.892, 6.433], [6.562, 4.452, 5.925], [10.26, 9.547, 7.871], [0.335, 1.472, 8.99], [4.855, 10.169, 7.798], [3.696, 0.195, 5.457], [9.585, 2.336, 13.984], [0.95, 10.071, 5.544], [10.394, 8.216, 12.67], [6.982, 8.707, 7.899], [5.445, 3.518, 6.728], [2.64, 8.29, 13.378], [6.138, 9.551, 10.056], [2.313, 3.588, 6.361], [0.058, 5.784, 8.136], [3.506, 7.417, 9.88], [4.107, 2.527, 16.618], [0.138, 5.9, 6.522], [1.889, 1.726, 8.593], [3.469, 9.295, 12.395], [4.656, 7.613, 8.703], [1.35, 4.746, 10.299], [7.266, 6.505, 13.162], [8.134, 4.036, 9.929], [2.177, 0.62, 5.917], [10.296, 10.442, 9.199], [5.709, 2.475, 14.109], [2.864, 0.302, 12.286], [7.341, 10.433, 11.985], [8.821, 9.131, 5.84], [3.919, 3.954, 6.27], [5.776, 3.847, 8.318], [0.394, 7.495, 6.172], [2.238, 0.575, 7.526], [6.264, 9.827, 5.657], [6.683, 9.518, 13.124], [7.304, 8.705, 6.285], [3.075, 1.741, 11.513], [0.89, 6.063, 9.484], [1.17, 5.416, 12.91], [8.687, 0.232, 9.607], [6.096, 5.541, 10.224], [3.504, 8.732, 10.853], [5.686, 2.946, 12.582], [7.601, 5.665, 6.368], [6.919, 4.729, 9.122], [7.683, 9.841, 10.502], [5.022, 9.375, 13.11], [7.612, 5.646, 7.99], [7.235, 3.096, 12.103], [9.173, 5.46, 5.921], [7.982, 1.882, 16.54], [2.057, 3.175, 7.909], [10.387, 9.056, 6.328], [0.383, 9.537, 10.41], [5.102, 0.3, 6.314], [5.136, 5.677, 11.499], [5.566, 8.991, 8.664], [10.431, 6.874, 10.468], [10.058, 8.288, 11.11], [8.411, 4.084, 11.544], [7.103, 7.134, 5.831], [5.817, 6.771, 12.468], [1.957, 2.213, 5.495], [1.021, 4.19, 11.81], [1.336, 4.87, 6.011], [3.743, 6.195, 10.912], [9.963, 3.711, 11.756], [2.064, 2.926, 12.054], [2.143, 7.046, 9.112], [2.804, 1.572, 9.915], [7.03, 10.144, 14.554], [5.949, 2.449, 16.028], [2.164, 0.028, 18.39], [10.241, 9.494, 19.823], [1.179, 7.137, 23.004], [2.851, 7.172, 18.768], [7.236, 5.768, 14.582], [8.179, 5.771, 24.48], [9.929, 4.472, 24.109], [4.682, 1.888, 23.007], [4.682, 5.768, 24.476], [8.692, 8.328, 19.099], [8.346, 6.811, 20.584], [3.171, 6.406, 16.92], [10.06, 5.989, 16.886], [6.427, 9.72, 24.106], [6.432, 4.475, 24.107], [2.997, 2.305, 18.921], [6.331, 2.925, 20.533], [6.428, 8.248, 22.714], [9.87, 4.893, 18.63], [1.178, 1.886, 23.008], [1.161, 1.416, 20.843], [1.178, 8.577, 24.529], [8.177, 0.519, 24.483], [8.468, 3.499, 18.032], [9.756, 0.891, 20.303], [9.927, 9.722, 24.107], [2.93, 2.998, 22.722], [9.93, 2.998, 22.721], [8.176, 8.578, 24.526], [4.683, 3.328, 24.533], [4.208, 8.298, 17.05], [8.168, 6.514, 17.311], [9.568, 1.963, 18.642], [4.904, 7.052, 20.792], [4.676, 0.519, 24.479], [9.929, 8.248, 22.717], [2.929, 8.249, 22.717], [3.275, 0.07, 15.778], [8.179, 7.136, 23.002], [3.047, 4.148, 19.614], [0.968, 7.136, 20.856], [4.678, 7.136, 23.002], [2.93, 4.472, 24.109], [3.176, 9.253, 20.291], [1.18, 5.767, 24.477], [5.51, 6.126, 18.224], [4.538, 8.319, 19.128], [10.429, 7.408, 18.326], [7.476, 4.462, 19.698], [1.036, 7.146, 13.864], [9.693, 7.53, 15.224], [8.18, 3.329, 24.533], [1.332, 4.353, 20.516], [9.926, 5.719, 22.521], [7.628, 8.127, 13.367], [8.179, 1.885, 23.008], [4.654, 1.857, 20.892], [1.179, 3.326, 24.536], [2.922, 0.47, 22.522], [9.622, 3.972, 16.344], [2.929, 5.721, 22.522], [9.925, 0.47, 22.523], [2.981, 0.744, 20.302], [4.679, 8.576, 24.53], [6.426, 0.47, 22.522], [10.353, 5.607, 20.472], [5.246, 10.278, 19.007], [1.176, 0.518, 24.481], [6.431, 5.72, 22.519], [6.432, 2.999, 22.719], [2.928, 9.723, 24.107], [6.418, 6.094, 16.344], [1.451, 6.513, 15.834], [2.676, 4.761, 17.833], [6.842, 0.319, 18.273], [4.918, 9.443, 15.625], [6.578, 8.005, 15.841], [6.647, 7.978, 19.235], [1.453, 8.478, 19.413], [2.668, 1.3, 17.022], [9.566, 10.412, 15.378], [8.478, 8.453, 10.764], [8.193, 5.596, 12.186], [6.774, 4.178, 16.76], [4.68, 2.009, 11.701], [4.66, 5.895, 15.693], [9.745, 1.936, 15.644], [6.379, 6.134, 19.999], [6.629, 2.169, 18.649], [1.115, 1.906, 16.203], [8.402, 8.963, 15.476], [8.148, 9.413, 17.347], [5.019, 4.496, 20.248], [8.158, 2.067, 20.953], [7.942, 10.23, 19.713], [5.853, 0.432, 16.587], [4.955, 4.386, 12.412]]}, "run_times": ["melt and quench of 2 cells with the learned potential PET-MAD, 64 runs (170 atoms): 2,195 to 5,505 s each on 4 vCPUs (AMD EPYC, Intel Xeon).", "r²SCAN relaxation, 126 runs (170 atoms): 146 to 971 s each on 16 vCPUs (AMD EPYC, Intel Xeon).", "HSE06 single point, 4 runs (170 atoms): 446 to 531 s each on 16 vCPUs (AMD EPYC)."]}